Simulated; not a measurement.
{"formula": "HfSnSi2O7", "space_group": "C2", "property": "lattice thermal conductivity", "of": {"temperature_K": 300}, "method": {"name": "harmonic phonons by finite displacements in r²SCAN", "program": "Our DFT code for the forces and phonopy 4.13 for the interpolation, with our own scripts for the force constants and sums", "known_error": "In our tests of r²SCAN, 11 of 136 crystals with a measured structure had an imaginary mode, and in 7 crystals whose lowest mode was at 20i to 73i cm⁻¹, VASP's lay within 9 cm⁻¹ of it."}, "notes": ["Wavevectors q are in the reciprocal axes of the conventional cell. After ≡ comes the shortest equivalent one.", "The values leave out spin–orbit coupling.", "The remaining notes are on the crystal's structure and ground state.", "The gap in r²SCAN is typically 20 to 30% too narrow, by our tests."], "caution": "Some of these results are doubtful; see the notes after them.", "values": {"conductivity_W_per_m_K": null}, "structure": {"cell": {"a": 7.013, "b": 8.667, "c": 4.661, "beta": 100.49}, "sites": [["Hf", "2a", 0, 0, 0], ["Sn", "2a", 0, 0.3931, 0], ["Si", "4c", 0.2111, 0.6812, 0.428], ["O", "2b", 0, 0.6268, 0.5], ["O", "4c", 0.1373, 0.1926, 0.2632], ["O", "4c", 0.1808, 0.8404, 0.2381], ["O", "4c", 0.2081, 0.0447, 0.7575]], "relaxed_in": "r²SCAN", "starting_structure": "a calculated one from the Open Quantum Materials Database"}, "ground_state": {"method": "r²SCAN", "program": "our DFT code", "energy_above_hull_meV_per_atom": 97, "magnetic_order": "none"}, "notes_on_the_results": {"notes": ["No conductivity was calculated, since the Boltzmann equation needs every phonon to be real.", "There are imaginary modes at 1 of the 6 wavevectors that were calculated. The lowest calculated mode is 68i cm⁻¹ at q = (1, 0, 1/2) ≡ (0, 1, 1/2). It has 49% of its kinetic energy on O and 46% on Sn. O moves furthest. So the crystal would distort at 0 K, unless zero-point motion prevents it. Heat can make such a structure stable, which harmonic phonons can't show."]}, "run_times": {"this_property": ["Our DFT code, r²SCAN single point, 37 runs (11 atoms, 128 k-points): 20 to 43 s each on 4 vCPUs (Intel Xeon), summing to 18 min.", "Our DFT code, r²SCAN single point, 118 runs (22 atoms): from 6 s (64 k-points) to 33 s (4×4×4 k-mesh) on 16 vCPUs, summing to 25 min.", "Our DFT code, r²SCAN DFPT permittivity and Born charges with their ground state (11 atoms, 75 k-points, further k-points of its own for the field's response): 12 s on 16 vCPUs (Intel Xeon).", "phonopy, phonon spectrum and thermal properties from given force constants (11 atoms): 4 s on 4 vCPUs (AMD EPYC).", "phonopy, phonon density of states from given force constants (11 atoms): 2 s on 4 vCPUs (AMD EPYC).", "Together these used 7.8 vCPU-hours."]}}